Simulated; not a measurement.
{"step": "Co(acac)2* → Co(acac)* + acac*", "covered_by": "CH3*, 8 in the cell, or 5.1 a nm²", "abbreviations": {"acac": "acetylacetonate, C5H7O2"}, "face": "CoSi(100)", "about": "Part of a network of reactions for the thermal atomic layer deposition of CoSi on itself. The slab was cut from the crystal at rev-vdW-DF2's lattice (a = 4.419 Å), and is 7.5 Å thick, with its lowest 50% of atoms held and Co and Si outermost. In rev-vdW-DF2 it had the lowest surface energy, by only 1 to 3%, of 29 endings of 6 low-index faces that aren't polar, each in its smallest cell, at chemical potentials midway between those of the film's equilibria with its two neighbouring solids. In rev-vdW-DF2's tests of this slab with Cl, CO and an adatom, a finer k-mesh than the energies' moved an energy of adsorption by up to 0.008 eV (0.5%), a wider cell (where the site was the same) by 0.005 eV (0.3%), and more held layers by 0.01 eV (0.7%), where the percentages are of those energies' mean size. The clean slab has no moment in rev-vdW-DF2, but r²SCAN+rVV10 has a magnetic state that is 20 meV an atom lower, which isn't used.", "method": "Plane-wave PAW DFT in our DFT code. rev-vdW-DF2 made the structures and vibrations, from starts that learned potentials proposed, and r²SCAN+rVV10, optB88-vdW and RPBE are single points on those structures. optB88-vdW is close kin to rev-vdW-DF2, so their agreement shows little. RPBE has no dispersion, so it binds large fragments too weakly, to the slab and to each other. A star marks what is adsorbed. Energies are electronic, with no zero-point energy unless they say so. PET-MAD ran with D3 dispersion. The slab is Co64Si64, with its lowest 64 atoms held, in a cell of 1.56 nm² by 27.5 Å, with a dipole correction. Its k-mesh is 2×2 shifted for structures and 2×2 shifted for energies, which are extrapolated from a Gaussian smearing of 0.2 eV. Each energy had a search for lower electronic states. rev-vdW-DF2's also tested for a magnet, and the other methods have spin only where it found one. In a bond or a structure the slab's atoms are marked (s) and the layer's (l), and z is from the slab's highest atom under the layer alone. Atoms count as bonded within 1.22 times the sum of their covalent radii plus 0.1 Å, and hollows of different stacking aren't told apart. Wavenumbers are with the slab held still, so by the reduced mass the stretch of a bond to one of its atoms is too low, by up to about half where that atom is much the lighter. The layer is held still too, so the stretch of a heavy atom's bond to one of its light atoms can be several times too low. The layer's copies are spectators, and whatever the equation names is added to them. Every structure has that same count, which stay whole on the slab but are arranged anew, and its energy is taken against the layer alone, as its own search arranged it, which needn't be the lowest way. What is added can squeeze the spectators into the rest of a small cell, which can cost more than on a wide face at this coverage. Only a metal atom that is added, bare or in a complex, may bond to spectators, and not if one of its ligands is their like. Any other bond to one counts as another species, and so as another step. Whether such a layer would form, or last at a process's temperature, isn't tested here. Each reactant and product is at its lowest found, in a cell of its own with the whole layer. But Co(acac)2* was sought by landing the free molecule, so a lower form may lie behind a barrier. A path may pass through such a form, and the values still count from the given one.", "the_layer_alone_in_rev-vdW-DF2": {"copies_by_their_bonds": {"C to 1 Co and 1 Si; H to 1 Co": 8}}, "search": "The learned potential PET-MAD began 32 scans, tried tops in 96 further arrangements of the spectators, and refined the lowest. DFT tried 4 of its lowest paths, and a lower one may exist. Moves between sites, of the spectators too, are taken to be faster than the step.", "known_errors": ["Against 15 barriers of small molecules on Ru, Rh, Ir and NiAl, derived from measurements (three are those of functionals that match molecular beams, one of them RPBE), the mean absolute error was 0.41 eV (46% of the mean size) in rev-vdW-DF2, 0.50 (55%) in r²SCAN+rVV10, 0.35 (39%) in optB88-vdW and 0.16 (18%) in RPBE. On average rev-vdW-DF2 put the 7 from the gas 0.56 eV (77%) too low, the 5 splittings on the surface 0.29 eV (31%) too low and the 3 recombinations 0.28 eV (22%) too high. In rev-vdW-DF2, 29 differences between them of over 0.2 eV (0.87 on average) were 58% off, and 86% had the right sign. So rev-vdW-DF2 missed our pass mark (0.2 eV and 25%, with differences under 50% off and 85% right in sign). RPBE met it. Trends between faces are barely tested. No measured case had a halogen, a precursor or a large ligand, or was on Mo or a silicide.", "In all 26 whole reactions that were checked against tabulated enthalpies (of metal halides, carbonyls and RuO₄), all four methods put the way from the gaseous precursor to the film too far uphill, by a mean 1.6 to 1.9 eV a molecule (47% to 57% of the mean size). Their spread doesn't show this error, and how it's shared among the steps is unknown.", "That check is of clean faces. Among spectators only two values were checked, water's binding among O on Ru and CO's barrier to burning among O on Rh (with 0.44 of a layer, against the measured 0.5), and the mean absolute error was 0.18 eV (20% of the mean size) in rev-vdW-DF2, 0.33 (37%) in r²SCAN+rVV10, 0.18 (21%) in optB88-vdW and 0.27 (30%) in RPBE. These are too few for a pass.", "A lower arrangement may exist. A fragment that is no step's reactant has seldom had such a start.", "Of 161 random states and tops on covered faces, a search twice as long from another seed found one lower by over 0.1 eV for 29 (18%), by 1.12 eV at most, and only a higher one for 25. It found one for 1 of the 2 that had none.", "In 14 random cases with no spin in the narrower cells, VASP's r²SCAN+rVV10 gave the saddles' heights over their two ends within 0.008 eV of this program's on average (1.0% of their mean size), and 0.04 eV at worst."], "outcome": "On the lowest proposed path DFT couldn't converge this step's saddle, so the barrier is only an estimate, which may be too high or too low. The top is no stationary point: DFT relaxed it with its reacting coordinates held where PET-MAD's path was highest, and with springs on any other bond within the adsorbate that was about to part. ", "top_above_the_reactants_eV": {"clean": {"optB88-vdW": 0.79, "RPBE": 0.57}}, "top_above_the_free_molecule_eV": {"clean": {"rev-vdW-DF2": -2.13, "optB88-vdW": -2.23}}, "in_rev-vdW-DF2": {"apart": {"Co(acac)2*": "it lies clear of the slab"}, "at_the_top": {"bonds_to_the_slab_Å": {"Co1–Si(s)": [2.23, 2.53], "Co1–Co(s)": [2.58], "O7–Co(s)": [1.95], "C22–Co(s)": [2.14]}, "own_bonds_Å": {"C2–C6": 1.5, "Co1–O7": 2.19, "C6–O7": 1.29, "C6–C8": 1.39, "C8–C10": 1.41, "C10–C11": 1.51, "Co1–O15": 2.0, "C10–O15": 1.27, "C16–C20": 1.51, "Co1–O21": 2.01, "C20–O21": 1.25, "C20–C22": 1.47, "C22–C24": 1.47, "C24–C25": 1.51, "Co1–O29": 2.08, "C24–O29": 1.25}, "bader_charge_e": -0.52, "bader_charges_e": {"Co1": 0.69, "C2": 0.01, "C6": 0.72, "O7": -1.14, "C8": -0.06, "C10": 0.8, "C11": 0.01, "O15": -1.11, "C16": 0.01, "C20": 0.85, "O21": -1.12, "C22": -0.17, "C24": 0.83, "C25": -0.0, "O29": -1.12}, "work_function_eV": {"the_layer_alone": 3.96, "with_it": 3.84}, "moment_of_the_cell_μB": 2.11, "wavenumbers_cm-1": "45 58 74 82 95 101 113 117 124 128 134 138 146 162 168 192 205 216 221 241 250 253 268 275 288 390 393 426 451 508 514 527 553 604 624 645 651 755 860 865 920 926 959 973 984 993 1003 1003 1005 1009 1015 1153 1177 1194 1249 1322 1331 1337 1338 1340 1378 1403 1411 1420 1422 1422 1427 1427 1438 1499 1516 1549 1572 2932 2934 2936 2947 2984 3002 3005 3009 3046 3055 3058 3058 3064 3099", "to_the_nearest_spectators_Å": ["H23–H(l) 1.86", "H3–H(l) 2.12", "H27–H(l) 2.16"]}}, "notes": ["Each method takes the free molecule at its own lowest spin, with 1 unpaired electron in rev-vdW-DF2, but 3 in r²SCAN+rVV10. On the surface they all began from rev-vdW-DF2's spin, so one that favours another may bind it too weakly, by up to several tenths of an eV.", "Co(acac)2* is bound differently on the clean face (Co to 1 Co and 1 Si; O to 1 Co; C to 1 Co), so the two faces' values are of unlike states.", "On the clean face, the reactants are still whole on both sides of the saddle, so it only changes how they're bound.", "In RPBE the reactant lies above the free molecule at this structure, so barriers and rates from that state mean little there."], "doubts": ["The barrier to getting through the layer from the gas has no estimate here, and may be what limits this step.", "Some of these results are doubtful; see the notes after them."], "notes_on_the_results": {"doubts": ["Co(acac)2* has a moment, but r²SCAN+rVV10 would make the whole slab a magnet. So that method ran without spin, and its energy includes rev-vdW-DF2's change with spin, of -0.31 eV.", "The top has a moment, but r²SCAN+rVV10 would make the whole slab a magnet. So that method ran without spin, and its energy includes rev-vdW-DF2's change with spin, of -0.32 eV.", "The clean face's top has a force of 0.52 eV/Å in the run that gave its energy.", "The clean face's top has a moment, but r²SCAN+rVV10 would make the whole slab a magnet. So that method ran without spin, and its energy includes rev-vdW-DF2's change with spin, of -0.28 eV."]}, "run_times": ["a search for a fragment's layers with the learned potential PET-MAD (224 atoms): 8,632 s on 16 vCPUs (AMD EPYC).", "anneals by molecular dynamics, and relaxations with a learned potential, and not DFT (160 atoms): 104 s on one shared H100.", "relaxations with a learned potential, and not DFT (160 atoms): 1 s on one shared H100.", "rev-vdW-DF2 relaxation of a slab in our DFT code, 4 runs (160 atoms): 235 to 593 s each on 16 vCPUs (Intel Xeon).", "rev-vdW-DF2 single point on a slab in our DFT code, with a search for lower electronic states, 5 runs (160 to 189 atoms): 93 to 5,183 s each on 16 vCPUs (AMD EPYC, Intel Xeon).", "a search for a fragment's poses with the learned potential PET-MAD (157 atoms): 4,146 s on 16 vCPUs (AMD EPYC).", "a search for a step's saddles with the learned potential PET-MAD, 2 runs (157 to 189 atoms): 4,240 to 8,410 s each on 16 vCPUs (AMD EPYC, Intel Xeon).", "a search for a fragment's poses among spectators with the learned potential PET-MAD (189 atoms): 2,910 s on 16 vCPUs (AMD EPYC).", "rev-vdW-DF2 search for a saddle and its ends in our DFT code, with the learned potential PET-MAD choosing the steps (189 atoms): 38,684 s on 16 vCPUs (Intel Xeon).", "r²SCAN+rVV10 single point on a slab in our DFT code, with a search for lower electronic states, 2 runs (160 to 189 atoms): 307 to 416 s each on 16 vCPUs (AMD EPYC, Intel Xeon).", "optB88-vdW single point on a slab in our DFT code, with a search for lower electronic states, 2 runs (160 to 189 atoms): 58 to 1,170 s each on 16 vCPUs (AMD EPYC, Intel Xeon).", "RPBE single point on a slab in our DFT code, with a search for lower electronic states, 2 runs (160 to 189 atoms): 51 to 757 s each on 16 vCPUs (AMD EPYC, Intel Xeon).", "rev-vdW-DF2 force constants of an adsorbate by finite differences in our DFT code, 5 runs (189 atoms): 2,560 to 9,675 s each on 16 vCPUs (AMD EPYC, Intel Xeon)."]}